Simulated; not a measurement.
{"formula": "BaSbO2Cl", "space_group": "Cmcm", "property": "point defect", "of": {"defect": "F on O's site"}, "method": {"name": "r²SCAN supercell at one k-point, searched from several starting structures in PBEsol, relaxed in VASP, given its energies by single points in our DFT code, corrected for its size, and set against HSE06's band edges", "program": "VASP 6.6.1 for the supercells' structures, with our DFT code for their energies, our DFT code for the band edges and the permittivity, and pydefect 0.10.1 for the correction", "known_error": "Twenty donors' levels were 0.15 eV from measured ones on average, but the seven deeper than 0.1 eV were 0.4 off and the worst 1.4; formation energies were 0.5 eV off for Schottky and Frenkel pairs, nearly all in halides, and a like calculation of neutral oxygen vacancies was 0.8 eV off. All those tests but the oxygen vacancies' had VASP's energies for the supercells, and not our DFT code's. The cells weren't relaxed again in our DFT code, which would usually change the energies only slightly. A capture's relaxation and emission peak are more sensitive to that."}, "notes": ["Charges from +1 to −3 were calculated, in a supercell of 60 atoms whose images lie 11.1 Å apart. There, at one mean-value k-point, away from Γ, VASP relaxed 18 defect structures with PBEsol, and then, with r²SCAN, the best at each charge that the defect held. A relaxation stops, often at its first step in the second functional, once it is predicted to gain under 4 meV more in the first or 8 meV in the second, and that gain is counted. One that runs out of steps may have up to 50 meV left. The size correction (after Kumagai and Oba) uses a static permittivity of 9.1 to 12.3 by axis.", "A charge more negative than −1 would be unusual for this defect, and isn't counted. Its last electrons may be trapped on the host's atoms beside it. Whether a charge more negative than −1 is stable isn't known, since that turns on an energy that this method can't give.", "The remaining notes are on the crystal's structure and ground state.", "The gap in r²SCAN is typically 20 to 30% too narrow, by our tests."], "caution": "Some of these results are doubtful; see the notes after them.", "values": {"host_band_gap_eV": 3.98, "stable_charges": [1, -1], "further_charges_may_be_stable": true, "transition_levels": [{"charges": "+1/-1", "above_valence_band_eV": 2.72, "below_conduction_band_eV": 1.26}], "formation_energy_with_fermi_level_at_valence_band_top_eV": {"+1": -0.84, "0": 2.06, "-1": 4.6}, "formation_energy_with_fermi_level_in_mid_gap_eV": 1.15, "growth_for_these_energies": {"favours_the_defect": "most", "chemical_potentials_from_elements_at_0_K_eV": {"F": -3.96, "O": -2.34}, "in_equilibrium_with": ["elemental Sb", "solid Sb₂O₃ from the Materials Project", "solid BaClF from the Materials Project"]}, "capture_of_a_carrier": {"charge_before": -1, "captures": "hole", "zero_phonon_line_eV": 2.54, "relaxation_energy_eV": 1.56, "mean_phonon_energy_meV": null, "huang_rhys_factor": null, "classical_barrier_to_nonradiative_capture_eV": null, "emission_peak_if_radiative_eV": 0.98, "emission_width_at_300_K_eV": 0.7}}, "structure": {"cell": {"a": 5.88, "b": 12.924, "c": 5.544}, "sites": [["Ba", "4c", 0, 0.1278, 0.25], ["Sb", "4c", 0, 0.4311, 0.25], ["O", "8e", 0.2837, 0, 0], ["Cl", "4c", 0, 0.7518, 0.25]], "relaxed_in": "r²SCAN", "starting_structure": "a measured one from the Crystallography Open Database"}, "ground_state": {"method": "r²SCAN", "program": "our DFT code", "energy_above_hull_meV_per_atom": 0, "magnetic_order": "none"}, "notes_on_the_results": {"notes": ["Aligned by the mean electrostatic potential, HSE06's valence-band top lies 0.44 eV below r²SCAN's, and its conduction-band bottom 0.23 eV above r²SCAN's, whose gap is 3.31 eV with the supercell's settings. These values leave out spin–orbit coupling, which narrows the ground state's gap by 0.02 eV. Unless it is said below, a deep level stays put while those edges move, so its depth changes by that edge's shift.", "The formation energies and levels are from single points in our DFT code with r²SCAN, at the same k-point, on the structures that VASP relaxed: the perfect cell's and the defect's at charges of +1, 0, −1, −2 and −3. The elements' energies are our DFT code's too, as the chemical potentials are. The structures, the spins, the orbitals that decide which states count and the relaxation that follows a capture are VASP's. So are r²SCAN's own gap and band edges above, and the energy by which the perfect crystal traps a carrier, which therefore compares only roughly with the energies here.", "The level (+1/−1) takes more than one electron at once (negative U), and there the charge 0 lies 0.18 eV higher.", "At a charge of +1, it has 2 Sb at 2.32 to 2.38 Å, 3 O at 2.54 to 2.76 Å and 2 Ba at 2.70 Å, where O had 2 Sb at 2.08 Å, 3 O at 2.54 to 2.77 Å and 2 Ba at 2.73 Å. At a charge of −1, it has 3 O at 2.51 to 2.85 Å, 3 Ba at 2.55 to 2.86 Å, 1 Sb at 2.58 Å and 1 Cl at 2.82 Å, where O had 2 Sb at 2.08 Å and 2 Ba at 2.73 Å (of which 1 Sb is now 3.98 Å away), and lies 2.0 Å off the site. At a charge of −2, with one unpaired electron and 52% of the atoms' spin on two Sb, it has 3 Ba at 2.57 to 2.79 Å, 3 O at 2.57 to 2.78 Å, 1 Sb at 2.67 Å and 1 Cl at 2.83 Å, where O had 2 Sb at 2.08 Å and 2 Ba at 2.73 Å (of which 1 Sb is now 4.01 Å away), and lies 2.0 Å off the site.", "At a charge of −1 the defect can capture a hole from the valence-band top, which frees 2.54 eV. The atoms then move, and give 1.56 eV to phonons, so the emission peaks at 0.98 eV. Of that relaxation, 0.31 eV is the correction for the cell's size, mostly for the ions' polarisation beyond it. The motion and its forces are only those within the cell. By the forces that set off that motion, the phonons' mean energy is 28 meV, and so the Huang–Rhys factor is 55. That makes the band 0.49 eV wide at half its height in the cold, and 0.70 eV at 300 K. The two states' parabolas cross 0.16 eV up, which is the classical barrier to capture without light. Any error in HSE06's gap passes into these energies. This capture is at the level (0/−1), 2.54 eV above the valence-band top and 1.44 eV below the conduction-band bottom. That isn't among the levels above, since the state at a charge of 0 misses being stable by 0.18 eV where it comes nearest. In that state, with one unpaired electron and 58% of the atoms' spin on one Sb, it has 1 Sb at 2.15 Å, 1 O at 2.54 Å and 2 Ba at 2.55 to 2.71 Å, where O had 2 Sb at 2.08 Å and 2 Ba at 2.73 Å (of which 1 Sb is now 2.89 Å away), and lies 0.7 Å off the site. The atoms' path between the two charges isn't known, so the phonons' energy, the Huang–Rhys factor and the barrier can't be trusted. The hole is taken from its band's edge, though by this method it first traps itself in this crystal, by 0.46 eV, which would lower the zero-phonon line by as much. In our tests in GaN, this method's emission peaks were 0.15 to 0.9 eV too low.", "These numbers aren't settled, and are only for information. With the Fermi level at the valence-band top, the formation energy came out at 8.24 eV at a charge of −2 and 12.25 eV at −3. Counted from the valence-band top, the runs put the level (−1/−2) at 3.64 eV.", "Cl₂, F₂ and O₂ are taken as no richer than at 1000 K and 1 bar, and all else is at 0 K. With the Fermi level less than 0.84 eV above the valence-band top its energy is below zero, so it would form until it had pushed the Fermi level back.", "At a charge of −1 and −2 it has moved so far that it is really an interstitial beside a vacancy. Only the nearest neighbours are listed, so longer bonds may be left out. HSE06 often makes so wide a gap too narrow, by a few tenths of an eV or, in the widest, by over 2 eV, so levels may lie further from one edge or both than is given, and one just inside the true gap may be missed. The edges' error also passes into the formation energies of charged states, and of those with a shallow or localised carrier."]}, "run_times": {"this_property": ["Our DFT code, r²SCAN single point (10 atoms, 48 k-points): 7 s on 4 vCPUs (AMD EPYC).", "Our DFT code, HSE06 single point with band energies (10 atoms, 36 k-points, bands at 3 k-points): 43 s on 16 vCPUs (AMD EPYC).", "Our DFT code, r²SCAN single point with band energies (10 atoms, 90 k-points, bands at 4 k-points): 10 s on 4 vCPUs (AMD EPYC).", "Our DFT code, r²SCAN DFPT Γ-point phonons, permittivity and Born charges with their ground state (10 atoms, 48 k-points, further k-points of its own for the field's response): 26 s on 16 vCPUs (AMD EPYC).", "pydefect, finite-size charge corrections, 20 runs: 2 to 3 s each on 4 vCPUs, summing to 51 s.", "Our DFT code, r²SCAN single point, 6 runs (60 atoms, 1 k-point): from 24 s (charged cell) to 64 s (spin-polarised) on 4 vCPUs (Intel Xeon), summing to 3.8 min.", "Its runs, timed or not, include those on the perfect crystal, and any on an element, but not those behind its hull of competing phases."]}}